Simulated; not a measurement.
{"formula": "Co2Ni3Ir", "space_group": "Cmmm", "property": "relaxed structure and formation energy", "method": {"name": "r²SCAN", "program": "dft", "known_error": "On magnetic metals in our tests, it missed measured formation enthalpies by 0.08 eV per atom and volumes by 2% on average. Its competing phases and elements may have used any of our builds. Put on one zero, their energies agreed within 0.13 meV per atom in nine of ten, but about one magnetic run in fifty ended in another state."}, "notes": ["A learned potential took the relaxation's first steps, and DFT finished it. No distortion of lower symmetry was looked for, except any that an order of spins or orbitals brings, so the crystal may be unstable against one.", "The values with spin–orbit coupling rest on a further run, with no atom moved and the spins started along c. All the others leave it out.", "The hull is built from a list of measured and predicted phases of these elements, in the same method. Most of those were relaxed by a learned potential and then loosely by DFT, which in a few left the potential's cell as it was.", "In our tests the cohesive energies of 22 transition metals missed by 0.4 eV per atom on average, and a compound carries its elements' errors in proportion.", "The states at the Fermi level are averaged over about 0.1 eV.", "A label such as Ni1 counts that element's sites, in the structure's order.", "The formation energy is relative to ferromagnetic fcc Co (lower in r²SCAN than its usual form), ferromagnetic fcc Ni and fcc Ir.", "Our list of phases has no other structure of this formula, so none was compared.", "r²SCAN puts the magnetic metals Cr, Fe and Co too low in energy beside many of their compounds, so one that has been made can seem unstable, most of all where that element is among its competing phases. In our tests, the formation energies of CoSb, Co₂P, Zr₂Co, HfCo₂, FeGe, FeSi and Cr₃Si lay about 0.1 to 0.2 eV per atom above measured ones, but those of Pt's alloys with Cr or Fe (CrPt₃, FePt, FePt₃ and Fe₃Pt) lay about as far below.", "The magnetic orders were compared without spin–orbit coupling, which is strong on Ir, and can change which is lowest.", "r²SCAN can give a metal moments that are too large, or that the real one lacks, and can choose the wrong order."], "structure": {"cell": {"a": 3.577, "b": 10.409, "c": 3.678}, "sites": [["Co", "4i", 0, 0.3299, 0], ["Ni", "2c", 0.5, 0, 0.5], ["Ni", "4j", 0, 0.1695, 0.5], ["Ir", "2a", 0, 0, 0]], "relaxed_in": "r²SCAN", "before_relaxation": {"source": "a calculated one from the Alexandria database", "space_group": "Cmmm", "cell": {"a": 3.573, "b": 10.645, "c": 3.676}, "sites": [["Co", "4i", 0, 0.3294, 0], ["Ni", "2c", 0.5, 0, 0.5], ["Ni", "4j", 0, 0.1701, 0.5], ["Ir", "2a", 0, 0, 0]]}}, "values": {"formation_energy_eV_per_atom": -0.008, "energy_above_hull_meV_per_atom": 15, "cohesive_energy_eV_per_atom": 5.1, "band_gap_eV": 0.0, "states_at_fermi_level_per_eV_per_atom": 0.58, "unenhanced_sommerfeld_coefficient_mJ_per_K2_per_mol_of_atoms": 1.37, "density_g_per_cm3": 11.79, "volume_Å3_per_atom": 11.41, "magnetic_order": "ferromagnetic", "kind_of_order_is_decided_in_this_method": true, "net_moment_μB_per_formula_unit": 7.07, "formation_energy_with_spin_orbit_eV_per_atom": -0.011, "band_gap_with_spin_orbit_eV": 0.0, "states_at_fermi_level_with_spin_orbit_per_eV_per_atom": 0.6, "dimensions_of_bonding": 3, "is_polar": false, "nearest_neighbours_Å": {"Co–Co": 2.44, "Ni–Ni": 2.45, "Co–Ir": 2.52}, "neighbours": {"Co": "2 Co at 2.44 Å, 8 Ni (2 at 2.48, 2 at 2.55 and 4 at 2.57 Å) and 2 Ir at 2.52 Å [cuboctahedron]", "Ni1": "4 Ni at 2.51 Å, 4 Co at 2.55 Å and 4 Ir at 2.57 Å [cuboctahedron]", "Ni2": "4 Ni (2 at 2.45 and 2 at 2.51 Å), 6 Co (2 at 2.48 and 4 at 2.57 Å) and 2 Ir at 2.55 Å [cuboctahedron]", "Ir": "4 Co at 2.52 Å and 8 Ni (4 at 2.55 and 4 at 2.57 Å) [cuboctahedron]"}, "shortest_distances_of_other_pairs_Å": {"Ir–Ir": 3.58}, "lowest_mixture_of_other_formulas": [{"formula": "CoNi", "space_group": "Pmma", "share_of_atoms": 0.667, "formation_energy_eV_per_atom": -0.024, "structure_is_from": "our own calculations"}, {"formula": "NiIr", "space_group": "I4_1/amd", "share_of_atoms": 0.333, "formation_energy_eV_per_atom": -0.021, "structure_is_from": "Alexandria"}], "energy_above_that_mixture_meV_per_atom": 15}, "run_times": {"relaxation_and_ground_state": ["The learned potential PET-OMat, first guess at the structure, which DFT may not use (6 atoms): 11 s on 4 vCPUs (AMD EPYC).", "r²SCAN single point, 14 runs (6 atoms): from 8 s (160 k-points, spin-polarised) to 81 s (1,344 k-points, spin-polarised) on 4 vCPUs, summing to 9.4 min.", "r²SCAN single point, 21 runs (12 atoms, spin-polarised): from 5 s (324 k-points, light settings) to 59 s (378 k-points, light settings) on 16 vCPUs, summing to 8.3 min.", "r²SCAN relaxation, 5 runs (spin-polarised): from 16 s to 40 s (both of those: 12 atoms, 288 k-points, 6 steps) on 16 vCPUs, summing to 2.2 min.", "r²SCAN single point with band energies (6 atoms, 1,344 k-points, bands at 491 k-points, spin-polarised): 11 s on 16 vCPUs (AMD EPYC).", "r²SCAN single point with density of states (6 atoms, 288 k-points, 2,304-point k-mesh for the density of states, spin-polarised): 15 s on 16 vCPUs (Intel Xeon).", "r²SCAN+SOC single point with density of states (6 atoms, 288 k-points, 2,304-point k-mesh for the density of states): 22 s on 16 vCPUs (AMD EPYC).", "Together these used 3.7 vCPU-hours."]}}